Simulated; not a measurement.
{"formula": "CrMn2Pd9", "space_group": "P4/mmm", "property": "electric field gradients and quadrupole couplings", "method": {"name": "r²SCAN", "program": "our DFT code", "known_error": "In our tests on 74 crystals, none a known magnet or with a U, 83 quadrupole couplings lay typically 10% from the measured ones, but small ones can be far off, and in four salts with nearly degenerate d orbitals Fe's Mössbauer splittings were mostly 1.6 to 3 times too large."}, "notes": ["The gradients are for atoms at rest. Vzz is the tensor's principal value of largest size. A coupling is the size of eQVzz/h, for the isotope's tabulated quadrupole moment Q (Stone, IAEA, INDC(NDS)-0833, 2021). A site's number counts its element's sites in the structure's order.", "The gradients are those of the magnetic state, whose order, uneven filling of the orbitals or slight distortion can give a site a gradient or an asymmetry that the structure's symmetry forbids. Where it makes a site's atoms differ, the largest is given. An NQR line leaves out the hyperfine field of that order, which would split it.", "The remaining notes are on the crystal's structure and ground state.", "r²SCAN puts the magnetic metals Cr, Fe and Co too low in energy beside many of their compounds, so one that has been made can seem unstable, most of all where that element is among its competing phases.", "r²SCAN can give a metal moments that are too large, or that the real one lacks, and can choose the wrong order."], "caution": "Some of these results are doubtful; see the notes after them.", "values": {"sites": {"Cr": {"Vzz_1e21_V_per_m2": 0.5, "asymmetry": 0.0, "isotope": "53Cr", "quadrupole_coupling_size_MHz": 1.8, "highest_NQR_line_MHz": 0.9}, "Mn": {"Vzz_1e21_V_per_m2": -0.06, "asymmetry": 0.0, "Vzz_axis": "along c", "isotope": "55Mn", "quadrupole_coupling_size_MHz": 0.48, "highest_NQR_line_MHz": 0.144}, "Pd1": {"Vzz_1e21_V_per_m2": -3.89, "asymmetry": 0.0, "isotope": "105Pd", "quadrupole_coupling_size_MHz": 62.0, "highest_NQR_line_MHz": 18.6}, "Pd2": {"Vzz_1e21_V_per_m2": -2.56, "asymmetry": 0.4, "isotope": "105Pd", "quadrupole_coupling_size_MHz": 40.8, "highest_NQR_line_MHz": 11.9}, "Pd3": {"Vzz_1e21_V_per_m2": -3.52, "asymmetry": 0.0, "isotope": "105Pd", "quadrupole_coupling_size_MHz": 56.2, "highest_NQR_line_MHz": 16.9}, "Pd4": {"Vzz_1e21_V_per_m2": -3.9, "asymmetry": 0.04, "isotope": "105Pd", "quadrupole_coupling_size_MHz": 62.3, "highest_NQR_line_MHz": 18.7}}}, "structure": {"cell": {"a": 3.896, "c": 11.712}, "sites": [["Cr", "1a", 0, 0, 0], ["Mn", "2g", 0, 0, 0.3336], ["Pd", "1c", 0.5, 0.5, 0], ["Pd", "2e", 0, 0.5, 0.5], ["Pd", "2h", 0.5, 0.5, 0.3328], ["Pd", "4i", 0, 0.5, 0.1654]], "relaxed_in": "r²SCAN", "starting_structure": "a calculated one from the Alexandria database"}, "ground_state": {"method": "r²SCAN", "program": "our DFT code", "energy_above_hull_meV_per_atom": 7, "magnetic_order": "antiferromagnetic"}, "notes_on_the_results": {"notes": ["At Mn, a coarser mesh of k-points changes the gradient by 24%.", "By Löwdin's projections, Mn's d orbitals hold 5.39 electrons, and dxy + dx²−y² − (dxz + dyz)/2 − dz² is −0.01, with z along the axis of Vzz. These counts move charge from anions to cations, so they compare only between sites with like neighbours, and to about 0.03 electron. A positive imbalance makes Vzz more positive, but uneven p orbitals, which aren't counted, often outweigh it.", "The gradient at Pd1, Pd2, Pd3 and Pd4 is what is left of large parts that cancel. In our repeats of gradients over 0.3 × 10²¹ V/m² that passed our other checks, our DFT code's and VASP's sizes differed by over a quarter at 3 of 36 sites of Pd and 12 of 55 of Pt.", "At Cr, Pd1, Pd2, Pd3 and Pd4, a coarser mesh of k-points may change the gradient by up to a quarter, or by 0.04 × 10²¹ V/m² where it is small."]}, "run_times": {"this_property": ["Our DFT code, r²SCAN single point with electric field gradients, 2 runs (24 atoms, spin-polarised): 76 s (294 k-points) and 1.8 min (512 k-points) on 16 vCPUs (AMD EPYC).", "Our DFT code, r²SCAN single point (24 atoms, 294 k-points, spin-polarised): 86 s on 16 vCPUs (AMD EPYC).", "Together these used 73 vCPU-minutes."]}}